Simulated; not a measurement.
{"formula": "Mg5Se4S", "space_group": "Immm", "property": "point defect", "of": {"defect": "interstitial H"}, "method": {"name": "r²SCAN supercell at one k-point, searched from several starting structures in PBEsol, corrected for its size, and set against HSE06's band edges", "program": "VASP 6.6.1, with our DFT code for the band edges and the permittivity, and pydefect 0.10.1 for the correction"}, "notes": ["Charges from +1 to −1 were calculated, in a supercell of 60 atoms whose images lie 11.5 Å apart. There, at one mean-value k-point, away from Γ, VASP relaxed eleven defect structures with PBEsol, and then, with r²SCAN, the best at each charge that the defect held. A relaxation stops, often at its first step in the second functional, once it is predicted to gain under 4 meV more in the first or 8 meV in the second, and that gain is counted. One that runs out of steps may have up to 50 meV left. The size correction (after Kumagai and Oba) uses a static permittivity of 16.7 to 18.6 by axis.", "Aligned by the mean electrostatic potential, HSE06's valence-band top lies 0.33 eV below r²SCAN's, and its conduction-band bottom 0.10 eV below r²SCAN's, whose gap is 2.47 eV with the supercell's settings. Unless it is said below, a deep level stays put while those edges move, so its depth changes by that edge's shift.", "H₂ is taken as no richer than at 1000 K and 1 bar, and all else is at 0 K. Steam and hydrogen's other gaseous compounds are counted only as solids at 0 K, so in a crystal that hydrogen reduces easily the true formation energy is higher.", "Only its likeliest places were calculated, so a lower one may have been missed. Only the nearest neighbours are listed, so longer bonds may be left out. HSE06 often makes so wide a gap too narrow, by a few tenths of an eV or, in the widest, by over 2 eV, so levels may lie further from one edge or both than is given, and one just inside the true gap may be missed. The edges' error also passes into the formation energies of charged states, and of those with a shallow or localised carrier.", "The remaining notes are on the crystal's structure and ground state.", "The gap in r²SCAN is typically 20 to 30% too narrow, by our tests."], "caution": "Some of these results are doubtful; see the notes after them.", "values": {"host_band_gap_eV": 2.69, "stable_charges": null, "transition_levels": [{"charges": "+1/0", "above_valence_band_eV": null, "below_conduction_band_eV": null}, {"charges": "0/-1", "above_valence_band_eV": null, "below_conduction_band_eV": null}], "formation_energy_with_fermi_level_at_valence_band_top_eV": {"+1": 0.59, "0": null, "-1": 4.89}, "formation_energy_with_fermi_level_in_mid_gap_eV": null, "growth_for_these_energies": {"favours_the_defect": "most", "chemical_potentials_from_elements_at_0_K_eV": {"H": -0.71}, "in_equilibrium_with": ["H₂ gas at 1000 K and 1 bar"]}, "unpaired_electrons": {"+1": 0, "0": 1, "-1": 0}}, "structure": {"cell": {"a": 3.83, "b": 5.422, "c": 19.167}, "sites": [["Mg", "2a", 0, 0, 0], ["Mg", "4i", 0, 0, 0.2016], ["Mg", "4i", 0, 0, 0.4055], ["Se", "4j", 0.5, 0, 0.0991], ["Se", "4j", 0.5, 0, 0.302], ["S", "2d", 0.5, 0, 0.5]], "relaxed_in": "r²SCAN", "starting_structure": "a calculated one from the Alexandria database"}, "ground_state": {"method": "r²SCAN", "program": "our DFT code", "energy_above_hull_meV_per_atom": 17, "magnetic_order": "none"}, "notes_on_the_results": {"notes": ["The charges' crossing (+1/−1) lies 2.15 eV above the valence-band top.", "At a charge of +1, it has 1 S at 1.37 Å. At a charge of −1, it has 3 Mg at 1.91 to 1.98 Å. At a charge of 0 the defect has the localised electron. 31% of its orbital is on one S, with 25% on one H and 8% on one Mg nearby. The S's bond to H, of 1.37 Å, lengthens by 0.24 Å, and its 5 bonds to Mg, of 2.69 to 2.94 Å, shorten by between 0.02 and 0.24 Å. The S moves 0.37 Å relative to those neighbours.", "The following capture's numbers are only for information, and aren't settled, since the energy of one of its two charges isn't. At a charge of 0 the defect can capture a hole from the valence-band top, which frees 1.99 eV. The atoms then move, by 2.9 amu^½ Å in mass-weighted distance, and give 1.38 eV to phonons, so the emission peaks at 0.61 eV. Of that relaxation, 0.21 eV is the correction for the cell's size, mostly for the ions' polarisation beyond it. The motion and its forces are only those within the cell. By the forces that set off that motion, the phonons' mean energy is 153 meV, and so the Huang–Rhys factor is 9.0. That makes the band 1.08 eV wide at half its height in the cold, and 1.08 eV at 300 K. The two states' parabolas cross 0.07 eV up, which is the classical barrier to capture without light. Any error in HSE06's gap passes into these energies.", "At a charge of 0 the electron is loosely trapped. In our tests such ones came out up to 1.1 eV deeper than in HSE06, so that charge's energy and levels aren't settled. That charge may be the lowest in mid-gap, so the energy there isn't settled.", "These numbers aren't settled, and are only for information. The charges that came out stable are +1, 0 and −1. With the Fermi level at the valence-band top, the formation energy came out at 2.58 eV at a charge of 0. A localised carrier's energy is from an orbital of the distorted cell without it, and moves with its band edge from r²SCAN to HSE06. Counted from the valence-band top, the runs put the level (+1/0) at 1.99 eV and the level (0/−1) at 2.31 eV. In mid-gap the formation energy came out at 1.94 eV."], "on_the_method": {"known_error": "This sort of defect wasn't checked systematically, but donors' levels deeper than 0.1 eV were 0.4 eV from measured ones on average, and anion vacancies' 0.6 eV; formation energies were 0.5 eV off for Schottky and Frenkel pairs, nearly all in halides, and a like calculation of neutral oxygen vacancies was 0.8 eV off."}}, "run_times": {"this_property": ["Our DFT code, r²SCAN single point (10 atoms, 48 k-points): 8 s on 4 vCPUs (AMD EPYC).", "Our DFT code, HSE06 single point with band energies (10 atoms, 64 k-points, bands at 1 k-point): 61 s on 16 vCPUs (AMD EPYC).", "Our DFT code, r²SCAN single point with band energies (10 atoms, 144 k-points, bands at 4 k-points): 11 s on 4 vCPUs (AMD EPYC).", "Our DFT code, r²SCAN DFPT Γ-point phonons, permittivity and Born charges with their ground state (10 atoms, 80 k-points, further k-points of its own for the field's response): 34 s on 16 vCPUs (AMD EPYC).", "pydefect, finite-size charge corrections, 18 runs: 2 to 3 s each on 4 vCPUs, summing to 42 s.", "Its runs, timed or not, include those on the perfect crystal, and any on an element, but not those behind its hull of competing phases."]}}